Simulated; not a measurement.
{"formula": "YRuRhSi2", "space_group": "I-4m2", "property": "orbital make-up of the electronic states", "method": {"name": "r²SCAN, with Löwdin's projections of the states", "program": "our DFT code", "known_error": "In our tests on 61 crystals, our DFT code and VASP agreed within 0.05 eV on a centre and 1 point on a share nine times in ten, but another choice of orbitals often changes a share by 10 to 60% of itself, and typically moves a centre by 0.1 eV, or by 0.3 for an early metal's d and 0.7 for a metal's p."}, "notes": ["Our DFT code projects the states on free atoms' orbitals, made orthogonal by Löwdin's method, and our own script averages over energy, so counts and shares are approximate.", "A shell's centre is the mean energy of the middle 80% of its filled states, over all its element's atoms, and its marks are the means around their 10% and 90% points. Its count includes its share of the bonds, so a formally empty shell has one too.", "Energies are from the Fermi level, and states are counted down to −12 eV, or −17 for Y 4d and Si 3p. A shell may have gaps between its marks, so its centre is a mean and needn't be a level. Weight in a distant band can pull a mark far out, and the centre too.", "Densities of states are of both spins, and are converged to about 5%, except beside narrow peaks and in dips. Those at the Fermi level are averaged over about 0.1 eV, so beside a steep edge they take in its tail.", "The rest of the states lies in shells that aren't named, such as most elements' outer s, or in no orbital, as between the atoms. Most metals' empty p shells aren't projected on, so their neighbours' counts and shares take in part of that weight.", "The d shell of Y is wide enough to take in part of the neighbours' states, so its weight in the filled states and at the Fermi level can be too high."], "values": {"filled_shells": {"Y 4d": {"electrons_per_atom": 2.0, "centre_eV": -2.85, "lower_mark_eV": -7.7, "upper_mark_eV": -0.4}, "Ru 4d": {"electrons_per_atom": 7.5, "centre_eV": -2.69, "lower_mark_eV": -5.3, "upper_mark_eV": -1.0}, "Rh 4d": {"electrons_per_atom": 8.4, "centre_eV": -3.35, "lower_mark_eV": -5.5, "upper_mark_eV": -1.5}, "Si 3p": {"electrons_per_atom": 2.8, "centre_eV": -3.83, "lower_mark_eV": -6.3, "upper_mark_eV": -1.3}}, "states_at_the_fermi_level_per_eV_per_atom": 0.32, "mean_states_per_eV_per_atom_in_ranges_from_the_fermi_level": {"−1.5 to 0 eV": 0.55, "−0.3 to 0 eV": 0.35, "0 to 0.3 eV": 0.3, "0 to 1.5 eV": 0.43}, "shares_at_the_fermi_level_percent": {"Y 4d": 31, "Ru 4d": 23, "Si 3p": 18, "Rh 4d": 13, "the rest": 15}, "states_at_the_fermi_level_per_eV_per_atom_of_its_element": {"Y 4d": 0.49, "Ru 4d": 0.37, "Rh 4d": 0.21, "Si 3p": 0.14}}, "structure": {"cell": {"a": 4.103, "c": 9.734}, "sites": [["Y", "2a", 0, 0, 0], ["Ru", "2c", 0, 0.5, 0.25], ["Rh", "2d", 0, 0.5, 0.75], ["Si", "4e", 0, 0, 0.3721]], "relaxed_in": "r²SCAN", "starting_structure": "a calculated one from the Open Quantum Materials Database"}, "ground_state": {"method": "r²SCAN", "program": "our DFT code", "energy_above_hull_meV_per_atom": 0, "magnetic_order": "none"}, "notes_on_the_results": {"notes": ["Within 1.5 eV of the Fermi level the density of states, per eV and atom and averaged over about 0.1 eV, is highest (1.06) at −1.45 eV. Within 1.5 eV of the Fermi level it is lowest (0.30) at +0.25 eV."]}, "run_times": {"this_property": ["Our DFT code, r²SCAN single point with density of states (5 atoms, 9×9×9 k-mesh, 17×17×17 k-mesh for the density of states): 37 s on 4 vCPUs (AMD EPYC)."]}}